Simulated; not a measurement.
{"formula": "Ag2PdO2", "space_group": "Immm", "property": "relaxed structure and ground state", "method": {"name": "rVV10", "program": "VASP 6.6.1", "in_general": "The crystal is relaxed with density functional theory in VASP, a plane-wave PAW code, using rVV10, a nonlocal van der Waals functional, with spin. DFT starts from a learned potential's guess (PET-MAD or PET-OMat) where that lies near the starting structure, and from the starting structure too where the guess goes far. A few collinear magnetic orders are tried wherever a moment survives, and the relaxation keeps the starting symmetry unless such an order lowers it. All this is at 0 K, for perfectly ordered crystals, without zero-point energy, spin–orbit coupling or a Hubbard U. VASP gives the energies, forces and stresses, and our own optimiser moves the atoms and the cell, with the stress corrected for the finite cutoff."}, "values": {"volume_Å3_per_atom": 14.27, "density_g_per_cm3": 8.24, "formation_energy_eV_per_atom": -0.324, "band_gap_eV": 0.0, "magnetic_order": "none"}, "structure": {"cell": {"a": 3.06, "b": 4.629, "c": 10.076}, "sites": [["Ag", "4i", 0, 0, 0.3579], ["Pd", "2a", 0, 0, 0], ["O", "4j", 0.5, 0, 0.1401]], "relaxed_in": "rVV10", "starting_structure": "a measured one from the Crystallography Open Database", "before_relaxation": {"space_group": "Immm", "cell": {"a": 3.008, "b": 4.555, "c": 9.898}, "sites": [["Ag", "4i", 0, 0, 0.3576], ["Pd", "2a", 0, 0, 0], ["O", "4j", 0.5, 0, 0.1373]]}}, "measured": ["Measured at an unlisted temperature: a = 3.008 Å, b = 4.555 Å and c = 9.898 Å (Schreyer and Jansen, Solid State Sciences, 2001; COD 1509691). The relaxed volume is 5.2% larger. In the measured cell, the relaxed fractional coordinates put every atom within 0.03 Å of its measured place."], "notes_on_the_results": {"notes": ["Relaxed Ag₂PdO₂: space group Immm, 5 atoms in the primitive cell, 14.27 Å³ per atom, 8.24 g/cm³", "Neighbours: Ag has 4 O (2 at 2.31 and 2 at 2.68 Å, the nearest two 179° apart), 3 Ag (1 at 2.86 and 2 at 3.06 Å) and 4 Pd at 3.12 Å. Pd has 4 O at 2.08 Å, 2 Pd at 3.06 Å and 8 Ag at 3.12 Å. O has 2 Pd at 2.08 Å (95° apart) and 4 Ag (2 at 2.31 and 2 at 2.68 Å).", "The strongest bonds, judged by their lengths, form layers, but the longer bonds between those, of which the shortest is Ag–O at 2.68 Å, add up to enough for the network to count as three-dimensional.", "Formation energy: −0.324 eV per atom, from fcc Ag (space group Fm-3m), fcc Pd (space group Fm-3m, ferromagnetic in rVV10, unlike the real metal) and O₂ molecules.", "Magnetism: no moments. No lower state came from starting with parallel spins.", "Band gap (rVV10): none, as the valence and conduction bands overlap, by at least 0.04 eV. The density of states at the Fermi level, averaged over about 0.1 eV, is 0.05 per eV per atom."]}, "run_times": {"this_calculation": ["VASP, rVV10 single point, 3 runs (5 atoms, light settings): from 23 s (64 k-points, spin-polarised) to 45 s (432 k-points, spin-polarised) on 16 vCPUs, summing to 1.7 min.", "The learned potential PET-OMat, finite-difference Hessian to precondition DFT's relaxation, 2 runs (5 atoms): 8 s each on 4 vCPUs (AMD EPYC).", "VASP, rVV10 relaxation, 2 runs (5 atoms): 2.9 min (320 k-points, 5 steps) and 3.4 min (648 k-points, 3 steps) on 16 vCPUs (Intel Xeon).", "VASP, rVV10 single point with band energies (5 atoms, 648 k-points, bands at 1,155 k-points): 4.0 min on 16 vCPUs (Intel Xeon).", "Together these used 3.2 vCPU-hours."]}}